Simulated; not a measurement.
{"formula": "FeNi6Zn2", "space_group": "P-62m", "property": "orbital make-up of the electronic states", "method": {"name": "r²SCAN, with Löwdin's projections of the states", "program": "our DFT code", "known_error": "In our tests on 61 crystals, our DFT code and VASP agreed within 0.05 eV on a centre and 1 point on a share nine times in ten, but another choice of orbitals often changes a share by 10 to 60% of itself, and typically moves a centre by 0.1 eV, or by 0.3 for an early metal's d and 0.7 for a metal's p."}, "notes": ["Our DFT code projects the states on free atoms' orbitals, made orthogonal by Löwdin's method, and our own script averages over energy, so counts and shares are approximate.", "A shell's centre is the mean energy of the middle 80% of its filled states, over all its element's atoms, and its marks are the means around their 10% and 90% points. Its count includes its share of the bonds, so a formally empty shell has one too.", "In our tests against measurement (in arXiv:1505.05245 and arXiv:2007.11150), r²SCAN put the d states of Zn and Cd 1.6 to 3.2 eV too high.", "Energies are from the Fermi level, and states are counted down to −12 eV, or −17 for Zn 3d. A shell may have gaps between its marks, so its centre is a mean and needn't be a level. Weight in a distant band can pull a mark far out, and the centre too.", "Densities of states are of both spins, and are converged to about 5%, except beside narrow peaks and in dips. Those at the Fermi level are averaged over about 0.1 eV, so beside a steep edge they take in its tail.", "The rest of the states lies in shells that aren't named, such as most elements' outer s, or in no orbital, as between the atoms. Most metals' empty p shells aren't projected on, so their neighbours' counts and shares take in part of that weight.", "The remaining notes are on the crystal's structure and ground state.", "r²SCAN puts the magnetic metals Cr, Fe and Co too low in energy beside many of their compounds, so one that has been made can seem unstable, most of all where that element is among its competing phases.", "r²SCAN can give a metal moments that are too large, or that the real one lacks, and can choose the wrong order."], "values": {"filled_shells": {"Fe 3d": {"electrons_per_atom": 6.6, "centre_eV": -3.38, "lower_mark_eV": -5.1, "upper_mark_eV": -1.0}, "Ni 3d": {"electrons_per_atom": 8.9, "centre_eV": -1.9, "lower_mark_eV": -3.7, "upper_mark_eV": -0.6}, "Zn 3d": {"electrons_per_atom": 10.0, "centre_eV": -7.49, "lower_mark_eV": -7.9, "upper_mark_eV": -6.8}}, "states_at_the_fermi_level_per_eV_per_atom": 0.65, "mean_states_per_eV_per_atom_in_ranges_from_the_fermi_level": {"−1.5 to 0 eV": 1.76, "−0.3 to 0 eV": 0.78, "0 to 0.3 eV": 0.64, "0 to 1.5 eV": 0.57}, "shares_at_the_fermi_level_percent": {"Ni 3d": 77, "Fe 3d": 5, "the rest": 18}, "states_at_the_fermi_level_per_eV_per_atom_of_its_element": {"Fe 3d": 0.31, "Ni 3d": 0.75, "Zn 3d": 0.012}}, "structure": {"cell": {"a": 6.831, "c": 2.495}, "sites": [["Fe", "1a", 0, 0, 0], ["Ni", "3f", 0.3555, 0, 0], ["Ni", "3g", 0.7003, 0, 0.5], ["Zn", "2d", "1/3", "2/3", 0.5]], "relaxed_in": "r²SCAN", "starting_structure": "a calculated one from the Alexandria database"}, "ground_state": {"method": "r²SCAN", "program": "our DFT code", "energy_above_hull_meV_per_atom": 121, "magnetic_order": "ferromagnetic"}, "notes_on_the_results": {"notes": ["Within 1.5 eV of the Fermi level the density of states, per eV and atom and averaged over about 0.1 eV, is highest (3.28) at −0.95 eV. It stays above half of that from −1.43 to −0.73 eV. Within 1.5 eV of the Fermi level it is lowest (0.38) at the upper end of that range."]}, "run_times": {"this_property": ["Our DFT code, r²SCAN single point with density of states (9 atoms, 504 k-points, 3,146-point k-mesh for the density of states, spin-polarised): 63 s on 16 vCPUs (AMD EPYC)."]}}